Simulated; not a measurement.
{"formula": "Sr2Au2Sn", "space_group": "Immm", "property": "Mössbauer parameters", "of": {"nucleus": "119Sn"}, "method": {"name": "r²SCAN", "program": "dft", "known_error": "In our tests its isomer shifts missed 27 measured ones by 0.12 mm/s on average, and its splittings were typically a quarter off, and too large for tin(II)."}, "notes": ["The parameters are for atoms at rest. Velocities are for the γ ray of 23.87 keV. The splitting has the sign of eQVzz, for the excited level's tabulated quadrupole moment Q of −132 mb (Stone, IAEA, INDC(NDS)-0833, 2021).", "The isomer shift is against CaSnO₃ or SnO₂, from the density at the nucleus by a straight line that is fitted to the measured shifts of 27 sites. How well it ranks similar crystals hasn't been tested.", "Spin–orbit coupling is left out, which can move the gradients at and beside Au and Sn. In our tests it moved some heavy elements' by next to nothing, and Bi's in Bi₂Se₃ by over half."], "structure": {"cell": {"a": 4.65, "b": 6.484, "c": 9.106}, "sites": [["Sr", "4i", 0, 0, 0.2949], ["Au", "4g", 0, 0.2833, 0], ["Sn", "2b", 0, 0.5, 0.5]], "relaxed_in": "r²SCAN", "starting_structure": "a calculated one from the Alexandria database"}, "values": {"sites": {"Sn": {"isomer_shift_mm_per_s": 1.96, "quadrupole_splitting_mm_per_s": 1.1, "Vzz_1e21_V_per_m2": -13.3, "asymmetry": 0.16, "Vzz_axis": "along c"}}}, "ground_state": {"method": "r²SCAN", "program": "dft", "energy_above_hull_meV_per_atom": 14, "magnetic_order": "none"}, "notes_on_the_results": {"notes": ["By Löwdin's projections, Sn's valence shell holds 1.43 s and 3.17 p electrons, of which the p orbital along the axis of Vzz holds 1.18 electrons, and the two across it 0.99 each on average. These counts move charge from anions to cations, so they compare only between sites with like neighbours, and to about 0.03 electron. In our tests an imbalance of under 0.2 electron followed the gradient poorly. In a few test crystals an s electron was worth about +3.6 mm/s of shift, and a p electron −0.4."]}, "run_times": {"this_property": ["r²SCAN single point with electric field gradients (5 atoms, 3,200 k-points): 17 s on 16 vCPUs (AMD EPYC).", "r²SCAN single point with electric field gradients (5 atoms, 1,536 k-points): 21 s on 4 vCPUs (AMD EPYC).", "r²SCAN single point (5 atoms, 768 k-points): 20 s on 4 vCPUs (AMD EPYC).", "Together these used 7.3 vCPU-minutes."]}}